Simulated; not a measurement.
{"formula": "Rb3CeNd2Se6", "space_group": "C2/m", "property": "relaxed structure and formation energy", "method": {"name": "r²SCAN+rVV10", "program": "our DFT code", "known_error": "On compounds with a large volume per atom in our tests, it missed measured formation enthalpies by 0.06 eV per atom and volumes by 1.7% on average. Its competing phases and elements may have used any of our builds. Put on one zero, their energies agreed within 0.13 meV per atom in nine of ten, but about one magnetic run in fifty ended in another state."}, "notes": ["A learned potential took the relaxation's first steps, and DFT finished it. No distortion of lower symmetry was looked for, except any that an order of spins or orbitals brings, so the crystal may be unstable against one.", "The hull is built from a list of measured and predicted phases of these elements, in the same method. Most of those were relaxed by a learned potential and then loosely by DFT, which in a few left the potential's cell as it was.", "A label such as Rb1 counts that element's sites, in the structure's order.", "The formation energy is relative to bcc Rb, fcc Ce, double hcp Nd and trigonal Se.", "Our list of phases has no other structure of this formula, so none was compared.", "Nd is calculated as trivalent, with its 4f electrons held in the core, so their moment and levels are left out. Its PAW file is pslibrary's, regenerated with an added f projector that was set by agreement with VASP.", "Holding 4f in the core leaves false steps in formation energy from one lanthanide to the next. The energy above the hull mostly cancels these steps. r²SCAN leaves the 4f electron of trivalent Ce at the Fermi level, which can make an insulator a metal. A partly filled 4f shell has several states in r²SCAN, and a calculation can end in one that is up to 0.1 eV per atom above the lowest. A frozen 4f shell overstates the lanthanides' contraction. In our r²SCAN tests against measured cells, insulators' volumes were typically 2% too large with Pr or Nd and 1 to 2% too small with Dy to Tm, against 0.5% too large with Y, La or Lu.", "r²SCAN+rVV10 can choose the wrong magnetic order, or give one to a crystal that really has none.", "The moment on Ce is the spin alone, without the orbital moment, which opposes the spin and is usually larger."], "caution": "Some of these results are doubtful; see the notes after them.", "values": {"formation_energy_eV_per_atom": -2.022, "energy_above_hull_meV_per_atom": 0, "band_gap_eV": 0.87, "gap_is_direct": true, "least_direct_gap_eV": 0.87, "density_g_per_cm3": 4.94, "volume_Å3_per_atom": 32.44, "magnetic_order_without_the_4f_moments_of_Nd": "ferromagnetic", "kind_of_order_is_decided_in_this_method": false, "net_moment_without_the_4f_moments_of_Nd_μB_per_formula_unit": 1.0, "dimensions_of_bonding": 3, "is_polar": false, "nearest_neighbours_Å": {"Nd–Se": 2.98, "Ce–Se": 2.99, "Rb–Se": 3.43}, "neighbours": {"Rb1": "6 Se (2 at 3.43 and 4 at 3.44 Å) [RbSe₆ octahedron, angles 79 to 101°]", "Rb2": "6 Se (2 at 3.43 and 4 at 3.44 Å) [RbSe₆ octahedron, angles 78 to 102°]", "Ce": "6 Se at 2.99 Å [CeSe₆ octahedron, angles 86 to 94°]", "Nd": "6 Se at 2.98 Å [NdSe₆ octahedron, angles 86 to 94°]", "Se1": "2 Nd at 2.98 Å, 1 Ce at 2.99 Å and 3 Rb (1 at 3.43 and 2 at 3.44 Å)", "Se2": "2 Nd at 2.98 Å, 1 Ce at 2.99 Å and 3 Rb (1 at 3.43 and 2 at 3.44 Å)"}, "lowest_mixture_of_other_formulas": [{"formula": "RbNdSe2", "space_group": "R-3m", "share_of_atoms": 0.667, "formation_energy_eV_per_atom": -2.024, "structure_is_from": "the Materials Project"}, {"formula": "RbCeSe2", "space_group": "R-3m", "share_of_atoms": 0.333, "formation_energy_eV_per_atom": -2.017, "structure_is_from": "the Materials Project"}], "energy_above_that_mixture_meV_per_atom": -1}, "structure": {"cell": {"a": 7.545, "b": 13.067, "c": 8.288, "beta": 107.66}, "sites": [["Rb", "2a", 0, 0, 0], ["Rb", "4g", 0, 0.3335, 0], ["Ce", "2d", 0, 0.5, 0.5], ["Nd", "4h", 0, 0.1667, 0.5], ["Se", "4i", 0.233, 0, 0.7034], ["Se", "8j", 0.2352, 0.3326, 0.7035]], "relaxed_in": "r²SCAN+rVV10", "before_relaxation": {"source": "a calculated one from the Alexandria database", "space_group": "C2/m", "cell": {"a": 7.611, "b": 13.183, "c": 8.402, "beta": 107.57}, "sites": [["Rb", "2a", 0, 0, 0], ["Rb", "4g", 0, 0.333, 0], ["Ce", "2d", 0, 0.5, 0.5], ["Nd", "4h", 0, 0.1666, 0.5], ["Se", "4i", 0.2331, 0, 0.7005], ["Se", "8j", 0.2336, 0.3331, 0.7004]]}}, "notes_on_the_results": {"notes": ["Through its 6 Se, Ce shares edges with 6 Nd. Through its 6 Se, Nd shares edges with 3 Ce and 3 Nd. That count leaves out Rb.", "The magnetic order is undecided, since the lowest states are too close to rank with confidence.", "The band gap is direct, at the zone-boundary point k = (0, 1, 0). Both edges of the gap belong to the majority spin. The valence bands are as high at Γ, to within 0.01 eV. Here k is in the reciprocal axes of the conventional cell.", "Beside the open 4f shell of trivalent Ce, the gap in r²SCAN+rVV10 usually opens at the 4f levels, and one of this size was typically a third of HSE06's in our tests."]}, "run_times": {"relaxation_and_ground_state": ["The learned potential PET-OMat, first guess at the structure, which DFT may not use (12 atoms): 6 s on 4 vCPUs (Intel Xeon).", "Our DFT code, r²SCAN+rVV10 single point, 4 runs (12 atoms, spin-polarised): from 57 s (36 k-points, light settings) to 1.9 min (3×3×3 k-mesh) on 4 vCPUs (Intel Xeon), summing to 4.9 min.", "Our DFT code, r²SCAN+rVV10 single point, 8 runs (spin-polarised): from 19 s (12 atoms, 42 k-points, light settings) to 95 s (24 atoms, 50 k-points) on 16 vCPUs (Intel Xeon), summing to 5.5 min.", "Our DFT code, r²SCAN+rVV10 relaxation (12 atoms, 48 k-points, spin-polarised, 5 steps): 90 s on 16 vCPUs (Intel Xeon).", "Our DFT code, r²SCAN+rVV10 single point (12 atoms, 32 k-points, light settings): 17 s on 4 vCPUs (Intel Xeon).", "Our DFT code, r²SCAN+rVV10 single point, 2 runs (24 atoms, 18 k-points, spin-polarised, light settings): 33 to 39 s each on 16 vCPUs (Intel Xeon).", "Our DFT code, r²SCAN+rVV10 single point with band energies, 3 runs (12 atoms, 100 k-points, spin-polarised): from 47 s (bands at 48 k-points) to 1.8 min (bands at 120 k-points) on 16 vCPUs (Intel Xeon), summing to 3.5 min.", "Together these used 3.5 vCPU-hours."]}}